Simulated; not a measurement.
{"formula": "Ca4IrBi", "space_group": "C2/c", "property": "orbital make-up of the electronic states", "method": {"name": "r²SCAN, with Löwdin's projections of the states", "program": "our DFT code", "known_error": "In our tests on 61 crystals, our DFT code and VASP agreed within 0.05 eV on a centre and 1 point on a share nine times in ten, but another choice of orbitals often changes a share by 10 to 60% of itself, and typically moves a centre by 0.1 eV, or by 0.3 for an early metal's d and 0.7 for a metal's p."}, "notes": ["Our DFT code projects the states on free atoms' orbitals, made orthogonal by Löwdin's method, and our own script averages over energy, so counts and shares are approximate.", "The values leave out spin–orbit coupling."], "caution": "Some of these results are doubtful; see the notes after them.", "values": {"filled_shells": null, "shares_at_the_fermi_level_percent": null}, "structure": {"cell": {"a": 9.386, "b": 14.015, "c": 6.319, "beta": 117.31}, "sites": [["Ca", "8f", 0.1122, 0.1655, 0.0735], ["Ca", "8f", 0.2237, 0.4386, 0.317], ["Ir", "4e", 0, 0.0009, 0.25], ["Bi", "4e", 0, 0.6348, 0.25]], "relaxed_in": "r²SCAN", "starting_structure": "a calculated one from the Alexandria database"}, "ground_state": {"method": "r²SCAN", "program": "our DFT code", "energy_above_hull_meV_per_atom": 36, "magnetic_order": "ferromagnetic", "kind_of_order_is_decided_in_this_method": false}, "notes_on_the_results": {"notes": ["A run for this analysis departs from the ground state's: a moment differs by 0.20 μB. So one of the two isn't converged, or they are in different states. For that reason its figures, which follow, don't count as the crystal's values. Filled states per atom, of the shells that this analysis covers, with their centre, and in brackets their mean energies around the 10% and the 90% mark: Ir 5d, 8.8 electrons at −2.10 eV (−2.84 to −1.21); Bi 6s, 1.9 electrons at −10.97 eV (−11.07 to −9.46); Bi 6p, 4.9 electrons at −2.45 eV (−3.37 to −1.32). Energies are from the Fermi level, and states are counted down to −12 eV, or −17 for Bi 6s and Bi 6p. A shell may have gaps between its marks, and a little weight in a distant band can pull either one far out.", "A run for this analysis departs from the ground state's: a moment differs by 0.20 μB. So one of the two isn't converged, or they are in different states. For that reason its figures, which follow, don't count as the crystal's values. States at the Fermi level, per eV and per atom of each element: Ca 3d 0.287, Ir 5d 0.113, Bi 6s 0.019 and Bi 6p 0.230. So the states there are 47% Ca 3d, 5% Ir 5d, 1% Bi 6s, 9% Bi 6p and 38% in other orbitals. The d shell of Ca is wide enough to take in part of its neighbours' states, so its share can be too high. All the states, of both spins, per eV and atom: 0.406 at the Fermi level. Below it they average 0.515 over 0.3 eV and 0.435 over 1.5 eV, and above it 0.486 and 0.665. Within 1.5 eV of the Fermi level, and averaged over about 0.1 eV, that density is highest (0.94) at the upper end of that range. It is lowest (0.19) at −0.70 eV.", "The remaining notes are on the crystal's structure and ground state.", "The magnetic order is undecided, since a rougher run with opposed spins, which are slight within the atomic spheres, ended near or below parallel spins and wasn't followed up. DFT often gives a metal weak moments that the real one lacks, so this one's may not be real."]}, "run_times": {"this_property": ["Our DFT code, r²SCAN single point with density of states, 8 runs (12 atoms, 972-point k-mesh for the density of states, spin-polarised): from 1.8 min (175 k-points) to 4.5 min (640 k-points) on 16 vCPUs (AMD EPYC), summing to 24 min.", "Of these, the runs added for the analysis of the shells (methods run: r²SCAN) used 3.4 vCPU-hours.", "Of these, the runs added for the analysis of the Fermi level (methods run: r²SCAN) used 2.9 vCPU-hours.", "A calculation may also rest on runs that weren't added for it."]}}